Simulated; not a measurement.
{"formula": "Sr3Cu2O5", "space_group": "Immm", "property": "phonon spectrum", "method": {"name": "harmonic phonons by finite displacements in r²SCAN", "program": "The DFT code for the forces and phonopy 4.13 for the interpolation, with our own scripts for the force constants and sums", "known_error": "In our tests of r²SCAN on magnetic insulators, mostly with a U, the highest optical frequency at Γ, without any longitudinal shift, was typically 1% from the measured one and at worst 35% (17 crystals), and the entropy, which lacks the spins' part, up to 22% too low (4)."}, "notes": ["The force constants are from frozen waves at 6 distinct wavevectors, on a superlattice that is at least 6 Å across.", "Its magnetic state has less symmetry than its space group, as has any distortion that comes with it, which can split modes, and where it makes two kinds of one named point, the softer is listed.", "The LO–TO splitting is from Born charges and ε∞ found by perturbation theory with PBEsol+U, on the crystal as relaxed in PBEsol+U, with a U of 7 eV on Cu, so the longitudinal modes and the highest frequency are less sure than the rest.", "The optical frequencies at Γ are without the shift of the longitudinal modes.", "On a superlattice under 10 Å across the displacements may be off by 5% or more, since it has few of the long waves on which they rest.", "The sums over the modes are given whether or not the crystal survives to each temperature, and leave out anharmonicity, thermal expansion and the spins' part.", "An instability between the calculated wavevectors could be missed, as could a weak one to a uniform strain.", "The Debye temperature is that of a Debye spectrum with the same mean frequency, and can lie far from the usual one, which rests on the sound waves.", "The dispersion's lines are in the reciprocal axes of the conventional cell, and run from Γ up to the wave that doubles the primitive cell. A point with * is interpolated, which is least sure for the lowest branches, and can make a real mode imaginary. At ζ = 0 the longitudinal modes have their shift for that direction. On a superlattice under 10 Å across, a low mode with * can be off by half or more, as one was in our test of HfVGe. The moments make some equivalent directions unlike. Each line is only one of those, and its indices don't say which.", "Wavevectors q are in the reciprocal axes of the conventional cell.", "The remaining notes are on the crystal's structure and ground state.", "r²SCAN can choose the wrong magnetic order, or give one to a crystal that really has none."], "caution": "The crystal's structure or ground state is in some doubt; see the notes after the results.", "values": {"has_imaginary_modes": false, "highest_frequency_cm-1": 566, "optical_frequencies_at_gamma_cm-1": [86, 90, 108, 109, 157, 162, 174, 175, 176, 182, 192, 194, 205, 220, 231, 293, 295, 316, 330, 330, 376, 418, 453, 511, 513, 519, 524], "highest_longitudinal_frequency_at_gamma_cm-1": 566, "frequencies_at_zone_boundary_cm-1": {"q = (0, 0, 1)": [43, 51, 57, 69, 96, 105, 109, 125, 158, 161, 178, 180, 192, 195, 200, 207, 218, 249, 292, 296, 320, 323, 334, 396, 425, 486, 511, 519, 548, 556], "q = (0, 1/2, 1/2)": [95, 106, 114, 120, 129, 143, 146, 153, 166, 167, 192, 219, 219, 232, 243, 243, 255, 258, 265, 267, 268, 315, 354, 392, 413, 454, 462, 492, 506, 536], "q = (1/2, 1/2, 0)": [109, 130, 132, 145, 149, 155, 171, 172, 174, 183, 184, 199, 224, 236, 251, 258, 264, 288, 292, 299, 316, 321, 351, 353, 393, 393, 412, 458, 489, 526], "q = (1/2, 0, 1/2)": [111, 114, 116, 116, 122, 134, 137, 139, 159, 162, 165, 180, 218, 220, 240, 290, 297, 332, 341, 347, 350, 369, 372, 373, 386, 453, 470, 506, 511, 516]}, "dispersion_cm-1": {"(ζ, 0, 0)": {"ζ = 0": [0, 0, 0, 86, 90, 108, 109, 162, 174, 175, 175, 176, 182, 193, 194, 217, 220, 231, 295, 316, 330, 330, 376, 418, 421, 453, 511, 513, 519, 524], "ζ = 1/2*": [109, 116, 116, 116, 121, 133, 137, 139, 156, 165, 168, 177, 219, 220, 240, 290, 297, 334, 341, 347, 350, 364, 372, 374, 388, 451, 471, 506, 510, 516], "ζ = 1": [43, 51, 57, 69, 96, 105, 109, 125, 158, 161, 178, 180, 192, 195, 200, 207, 218, 249, 292, 296, 320, 323, 334, 396, 425, 486, 511, 519, 548, 556]}, "(0, ζ, 0)": {"ζ = 0": [0, 0, 0, 86, 90, 109, 109, 157, 162, 174, 175, 182, 187, 192, 194, 205, 220, 231, 293, 295, 317, 330, 368, 376, 418, 453, 511, 513, 524, 560], "ζ = 1/2*": [95, 106, 115, 121, 128, 145, 146, 150, 166, 169, 191, 219, 219, 233, 242, 242, 256, 259, 265, 267, 268, 315, 355, 386, 431, 433, 474, 489, 507, 536], "ζ = 1": [43, 51, 57, 69, 96, 105, 109, 125, 158, 161, 178, 180, 192, 195, 200, 207, 218, 249, 292, 296, 320, 323, 334, 396, 425, 486, 511, 519, 548, 556]}, "(0, 0, ζ)": {"ζ = 0": [0, 0, 0, 86, 90, 108, 109, 157, 162, 174, 175, 176, 182, 192, 205, 213, 220, 231, 293, 295, 316, 330, 330, 402, 418, 500, 511, 513, 519, 566], "ζ = 1/2*": [24, 32, 52, 69, 89, 101, 121, 145, 157, 162, 176, 181, 191, 192, 204, 206, 219, 242, 293, 295, 318, 326, 333, 398, 422, 490, 511, 519, 532, 563], "ζ = 1": [43, 51, 57, 69, 96, 105, 109, 125, 158, 161, 178, 180, 192, 195, 200, 207, 218, 249, 292, 296, 320, 323, 334, 396, 425, 486, 511, 519, 548, 556]}}, "density_of_states": {"bin_width_cm-1": 40, "percent_of_modes": [0, 2, 9, 15, 14, 10, 9, 9, 6, 6, 5, 5, 4, 5, 0]}, "mean_frequency_cm-1": 265, "mean_frequency_by_element_cm-1": {"Sr": 151, "Cu": 217, "O": 354}, "debye_temperature_of_the_mean_frequency_K": 509, "widest_gap_cm-1": 0, "zero_point_energy_meV_per_atom": 49.4, "vibrational_free_energy_meV_per_atom": {"50 K": 49, "100 K": 47, "200 K": 36, "298 K": 15, "600 K": -87, "1000 K": -280}, "vibrational_entropy_J_per_K_mol_atoms": {"50 K": 1.3, "100 K": 5.9, "200 K": 16.0, "298 K": 24.0, "600 K": 40.0, "1000 K": 52.4}, "isochoric_heat_capacity_J_per_K_mol_atoms": {"50 K": 3.5, "100 K": 10.4, "200 K": 18.3, "298 K": 21.4, "600 K": 23.9, "1000 K": 24.6}, "isochoric_specific_heat_at_298_K_J_per_g_K": 0.455, "mean_on_site_force_constant_N_per_m": {"Sr": 129, "Cu": 213, "O": 129}, "rms_displacement_along_one_axis_at_298_K_Å": {"Sr": 0.073, "Cu": 0.069, "O": 0.083}, "rms_displacement_along_one_axis_at_0_K_Å": {"Sr": 0.038, "Cu": 0.039, "O": 0.058}, "rms_displacement_by_axis_at_298_K_Å": {"Sr": {"a": 0.073, "b": 0.075, "c": 0.07}, "Cu": {"a": 0.082, "b": 0.062, "c": 0.062}, "O": {"a": 0.097, "b": 0.077, "c": 0.074}}}, "structure": {"cell": {"a": 3.483, "b": 3.917, "c": 20.451}, "sites": [["Sr", "2a", 0, 0, 0], ["Sr", "4i", 0, 0, 0.186], ["Cu", "4i", 0, 0, 0.4043], ["O", "2c", 0.5, 0.5, 0], ["O", "4i", 0, 0, 0.3091], ["O", "4j", 0.5, 0, 0.0954]], "relaxed_in": "r²SCAN", "starting_structure": "a calculated one, made by putting other elements into a structure from the Materials Project or the Crystallography Open Database and relaxing it with the learned potential PET-OMat"}, "ground_state": {"method": "r²SCAN", "program": "dft", "energy_above_hull_meV_per_atom": 3, "magnetic_order": "antiferromagnetic"}, "notes_on_the_results": {"notes": ["The zone's boundary is listed only where a wave doubles the cell. The softest mode there has 53% of its kinetic energy on Sr, 30% on Cu and 17% on O, and moves the atoms mostly along a.", "The spectrum has no gap wider than 6 cm⁻¹.", "The forces are those of its calculated antiferromagnetic order at 0 K.", "The remaining notes are on the crystal's structure and ground state.", "Without a U, the gap in r²SCAN of a compound with moments on an open d shell can be several times too narrow."]}, "run_times": {"this_property": ["r²SCAN single point, 89 runs (spin-polarised): from 40 s (20 atoms, 196 k-points) to 2.4 min (40 atoms, 98 k-points) on 16 vCPUs (AMD EPYC), summing to 1.7 h.", "PBEsol+U single point, 4 runs (20 atoms, spin-polarised): from 7 s (20 k-points, light settings) to 16 s (40 k-points) on 4 vCPUs (AMD EPYC), summing to 45 s.", "PBEsol+U single point, 2 runs (20 atoms, spin-polarised): 18 s (160 k-points) and 28 s (162 k-points) on 16 vCPUs.", "PBEsol+U search for the lowest filling of the orbitals, 2 runs (20 atoms, 10 k-points, spin-polarised, light settings): 4 to 11 s each on 4 vCPUs (AMD EPYC).", "PBEsol+U relaxation (20 atoms, 72 k-points, spin-polarised, 6 steps): 17 s on 16 vCPUs (AMD EPYC).", "PBEsol+U single point with band energies, 3 runs (20 atoms, 162 k-points, spin-polarised): from 20 s (bands at 60 k-points) to 38 s (bands at 149 k-points) on 16 vCPUs (AMD EPYC), summing to 87 s.", "PBEsol+U DFPT permittivity and Born charges with their ground state (20 atoms, 108 k-points, 960-point k-mesh for the field's response in a reduced basis, spin-polarised): 18 min on 32 vCPUs (Intel Xeon).", "phonopy, phonon spectrum and thermal properties from given force constants (10 atoms): 5 s on 4 vCPUs (AMD EPYC).", "phonopy, phonon density of states from given force constants (10 atoms): 4 s on 4 vCPUs (AMD EPYC).", "phonopy, phonon dispersion from given force constants (10 atoms): 2 s on 4 vCPUs (AMD EPYC).", "Together these used 38 vCPU-hours."]}}